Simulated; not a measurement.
{"formula": "Ag3Mn3VS8", "space_group": "R-3m", "property": "band gap", "method": {"name": "HSE06, without phonons or spin–orbit coupling", "program": "dft", "known_error": "In our tests HSE06 and r²SCAN disagreed on which magnets are half-metals, as on Co₂MnSi and Co₂FeSi, and we have no test of one spin's gap against measurement."}, "notes": ["HSE06 exaggerates a metal's splitting of the spins, and can make a half-metal of one that really has no such gap, or no moments.", "The calculation keeps the crystal's symmetry, so it could miss a gap that needs orbitals or charges to order, or atoms to pair.", "The remaining notes are on the crystal's structure and ground state.", "Without a U, r²SCAN can turn an insulating sulfide or selenide with moments into a metal, as r²SCAN did GaV₄S₈ in our tests, though most such metals had no gap in HSE06 either.", "r²SCAN can give a metal moments that are too large, or that the real one lacks, and can choose the wrong order."], "caution": "Some of these results are doubtful; see the notes after them.", "values": {"band_gap_eV": 0.0, "gap_of_one_spin_eV": 2.42}, "structure": {"cell": {"a": 7.053, "c": 19.017}, "sites": [["Ag", "9d", 0.5, 0, 0.5], ["Mn", "9e", 0.5, 0, 0], ["V", "3a", 0, 0, 0], ["S", "6c", 0, 0, 0.2599], ["S", "18h", 0.1653, 0.8347, 0.0704]], "relaxed_in": "r²SCAN", "starting_structure": "a calculated one from the Alexandria database"}, "ground_state": {"method": "r²SCAN", "program": "dft", "energy_above_hull_meV_per_atom": 33, "band_gap_eV": 0.0, "magnetic_order": "ferromagnetic"}, "notes_on_the_results": {"notes": ["It is a half-metal in HSE06: the minority spin has a gap of 2.42 eV, with the Fermi level about 0.5 eV above the gap's lower edge.", "HSE06's state is the lower of two that were found with the d or f orbitals filled differently, by 11 meV per atom.", "In r²SCAN it is a half-metal too.", "The remaining notes are on the crystal's structure and ground state.", "The V ions lie on a symmetry axis and, by a rough count from the net moment, may have their d level partly filled, and no run started from a Jahn–Teller distortion that alternates from ion to ion. So r²SCAN could have missed a gap that needs such a distortion, or an order of the orbitals or charges."]}, "run_times": {"this_property": ["HSE06 single point with band energies (15 atoms, 4×4×4 k-mesh, bands at 5 k-points, spin-polarised): 97 s on 16 vCPUs (AMD EPYC).", "HSE06 single point with band energies (15 atoms, 4×4×4 k-mesh, bands at 5 k-points, spin-polarised): 93 s on 32 vCPUs (AMD EPYC).", "PBEsol+U single point (15 atoms, 2×2×2 k-mesh, spin-polarised): 11 s on 4 vCPUs (AMD EPYC).", "PBEsol+U search for the lowest filling of the orbitals (15 atoms, 2×2×2 k-mesh, spin-polarised, light settings): 1.7 min on 4 vCPUs (AMD EPYC).", "PBEsol+U single point, 5 runs (15 atoms, 2×2×2 k-mesh, spin-polarised): 8 to 11 s each on 4 vCPUs (AMD EPYC), summing to 49 s.", "Together these used 86 vCPU-minutes."]}}